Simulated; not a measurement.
{"formula": "MnCoSb", "space_group": "Fm-3m", "property": "orbital make-up of the electronic states", "method": {"name": "r²SCAN, with Löwdin's projections of the states", "program": "our DFT code", "known_error": "In our tests on 61 crystals, our DFT code and VASP agreed within 0.05 eV on a centre and 1 point on a share nine times in ten, but another choice of orbitals often changes a share by 10 to 60% of itself, and typically moves a centre by 0.1 eV, or by 0.3 for an early metal's d and 0.7 for a metal's p."}, "notes": ["Our DFT code projects the states on free atoms' orbitals, made orthogonal by Löwdin's method, and our own script averages over energy, so counts and shares are approximate.", "A shell's centre is the mean energy of the middle 80% of its filled states, over all its element's atoms, and its marks are the means around their 10% and 90% points. Its count includes its share of the bonds, so a formally empty shell has one too.", "Energies are from the Fermi level, and states are counted down to −12 eV, or −17 for Sb 5s and Sb 5p. A shell may have gaps between its marks, so its centre is a mean and needn't be a level. Weight in a distant band can pull a mark far out, and the centre too.", "Densities of states are of both spins, and are converged to about 5%, except beside narrow peaks and in dips. Those at the Fermi level are averaged over about 0.1 eV, so beside a steep edge they take in its tail.", "The rest of the states lies in shells that aren't named, such as most elements' outer s, or in no orbital, as between the atoms. Most metals' empty p shells aren't projected on, so their neighbours' counts and shares take in part of that weight.", "These states are calculated without spin–orbit coupling, which would split Sb 5p.", "The remaining notes are on the crystal's structure and ground state.", "r²SCAN can give a metal moments that are too large, or that the real one lacks, and can choose the wrong order.", "r²SCAN's large moments on Mn made several metals' volumes over 5% too large in our tests."], "structure": {"cell": {"a": 11.672}, "sites": [["Mn", "4a", 0, 0, 0], ["Mn", "4b", 0.5, 0.5, 0.5], ["Mn", "24d", 0, 0.25, 0.25], ["Co", "32f", 0.1222, 0.1222, 0.1222], ["Sb", "8c", 0.25, 0.25, 0.25], ["Sb", "24e", 0.258, 0, 0]], "relaxed_in": "r²SCAN", "starting_structure": "a calculated one from the Open Quantum Materials Database"}, "values": {"filled_shells": {"Mn 3d": {"electrons_per_atom": 5.6, "centre_eV": -3.06, "lower_mark_eV": -4.7, "upper_mark_eV": -1.3}, "Co 3d": {"electrons_per_atom": 8.1, "centre_eV": -2.03, "lower_mark_eV": -4.0, "upper_mark_eV": -0.8}, "Sb 5s": {"electrons_per_atom": 1.7, "centre_eV": -10.36, "lower_mark_eV": -11.6, "upper_mark_eV": -5.6}, "Sb 5p": {"electrons_per_atom": 3.8, "centre_eV": -4.13, "lower_mark_eV": -6.2, "upper_mark_eV": -1.4}}, "states_at_the_fermi_level_per_eV_per_atom": 0.34, "mean_states_per_eV_per_atom_in_ranges_from_the_fermi_level": {"−1.5 to 0 eV": 0.86, "−0.3 to 0 eV": 0.29, "0 to 0.3 eV": 0.41, "0 to 1.5 eV": 0.53}, "shares_at_the_fermi_level_percent": {"Co 3d": 41, "Sb 5p": 23, "Mn 3d": 23, "Sb 5s": 4, "the rest": 10}, "states_at_the_fermi_level_per_eV_per_atom_of_its_element": {"Mn 3d": 0.23, "Co 3d": 0.41, "Sb 5s": 0.036, "Sb 5p": 0.23}}, "ground_state": {"method": "r²SCAN", "program": "our DFT code", "energy_above_hull_meV_per_atom": 0, "magnetic_order": "ferrimagnetic"}, "notes_on_the_results": {"notes": ["Within 1.5 eV of the Fermi level the density of states, per eV and atom and averaged over about 0.1 eV, is highest (2.08) at the lower end of that range. Within 1.5 eV of the Fermi level it is lowest (0.25) at −0.10 eV."]}, "run_times": {"this_property": ["Our DFT code, r²SCAN single point with density of states (24 atoms, 6×6×6 k-mesh, 10×10×10 k-mesh for the density of states, spin-polarised): 2.3 min on 16 vCPUs (Intel Xeon)."]}}